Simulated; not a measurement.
{"formula": "Y6Al2C", "space_group": "Fm-3m", "property": "Bader charges", "method": {"name": "r²SCAN, with Bader's analysis of the density", "program": "our DFT code", "known_error": "In our tests on over 100 crystals, our DFT code's and VASP's mean charges of an element differed by 0.01 e in the median, and by about 0.3 e at most, in perchlorates, where our DFT code's match a calculation with all the electrons."}, "notes": ["A Bader charge is not an oxidation state: in a salt it's usually smaller, and in an alloy it also counts how the atoms share the space.", "Our own script averages the atoms' charges, and gives any maximum of the density on a bond between two like atoms of a non-metal or metalloid to those atoms.", "Electrons between the atoms, as in an electride, count as an atom's unless the density has a maximum there."], "structure": {"cell": {"a": 9.706}, "sites": [["Y", "24e", 0.2458, 0, 0], ["Al", "8c", 0.25, 0.25, 0.25], ["C", "4a", 0, 0, 0]], "relaxed_in": "r²SCAN", "starting_structure": "a calculated one from the Alexandria database"}, "values": {"mean_charges_e": {"Y": 1.29, "Al": -2.33, "C": -2.42}, "mean_basin_volumes_Å3": {"Y": 19.7, "Al": 43.4, "C": 18.2}, "electrons_outside_the_atoms_per_formula_unit": 0.65}, "ground_state": {"method": "r²SCAN", "program": "our DFT code", "energy_above_hull_meV_per_atom": 30, "magnetic_order": "none"}, "notes_on_the_results": {"notes": ["The density has maxima away from the nuclei, whose 0.65 electrons per formula unit belong to no atom.", "The basins leave out 2% of the cell, where the density is under 0.001 electrons per bohr³ or belongs to no atom."]}, "run_times": {"this_property": ["Our DFT code, r²SCAN single point with Bader charges (9 atoms, 7×7×7 k-mesh): 13 s on 4 vCPUs (AMD EPYC)."]}}